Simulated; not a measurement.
{"formula": "Ca2MgMoO6", "space_group": "C2/m", "property": "band gap", "method": {"name": "HSE06, without phonons or spin–orbit coupling, but for the values that name the coupling", "program": "dft", "known_error": "In our tests on 25 oxides of early transition metals to which it gave 2 to 4 eV, HSE06 missed the measured gap, mostly an edge of absorption, by 0.4 eV on average, and was usually too wide."}, "notes": ["Coordinates of k are in the reciprocal axes of the conventional cell."], "values": {"band_gap_eV": 3.71, "gap_type": "direct", "valence_top_at": "zone-boundary point k = (1, 0, 0)", "conduction_bottom_at": "zone-boundary point k = (1, 0, 0)", "least_direct_gap_eV": 3.71, "band_gap_with_spin_orbit_eV": 3.71}, "structure": {"cell": {"a": 9.425, "b": 5.474, "c": 5.479, "beta": 125.19}, "sites": [["Ca", "4i", 0.2498, 0, 0.7332], ["Mg", "2a", 0, 0, 0], ["Mo", "2d", 0, 0.5, 0.5], ["O", "4i", 0.2617, 0, 0.1668], ["O", "8j", 0.052, 0.2561, 0.312]], "relaxed_in": "r²SCAN", "starting_structure": "a calculated one from the Alexandria database"}, "ground_state": {"method": "r²SCAN", "program": "dft", "energy_above_hull_meV_per_atom": 20, "band_gap_eV": 2.72, "magnetic_order": "none"}, "notes_on_the_results": {"notes": ["Spin–orbit coupling doesn't change the gap in r²SCAN on this structure, and so is taken not to change HSE06's.", "The remaining notes are on the crystal's structure and ground state.", "Another structure of this formula, one from Alexandria in space group P2_1/c, lies 20 meV per atom below the crystal."]}, "run_times": {"this_property": ["HSE06 single point with band energies (10 atoms, 75 k-points, bands at 10 k-points): 15 s on 16 vCPUs (AMD EPYC).", "r²SCAN+SOC single point with band energies (10 atoms, 72 k-points, with a search for the band edges over many further k-points): 11 s on 16 vCPUs (AMD EPYC).", "Together these used 6.9 vCPU-minutes.", "Of these, the runs added for a study of the band edges with spin–orbit coupling (methods run: r²SCAN+SOC) used 2.9 vCPU-minutes.", "A calculation may also rest on runs that weren't added for it."]}}